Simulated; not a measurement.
{"formula": "BaMg4Sn8", "space_group": "I4/mmm", "property": "Bader charges", "method": {"name": "r²SCAN, with Bader's analysis of the density", "program": "our DFT code", "known_error": "In our tests on over 100 crystals, our DFT code's and VASP's mean charges of an element differed by 0.01 e in the median, and by about 0.3 e at most, in perchlorates, where our DFT code's match a calculation with all the electrons."}, "notes": ["Sites are numbered by element in the order of the structure's list, and are given only where an element's atoms differ by 0.05 e or more.", "A Bader charge is not an oxidation state: in a salt it's usually smaller, and in an alloy it also counts how the atoms share the space.", "Our own script averages the atoms' charges, and gives any maximum of the density on a bond between two like atoms of a non-metal or metalloid to those atoms.", "Electrons between the atoms, as in an electride, count as an atom's unless the density has a maximum there.", "The values leave out spin–orbit coupling.", "The remaining notes are on the crystal's structure and ground state.", "r²SCAN puts grey tin, the reference for Sn, about 0.1 eV per atom too far below white tin, the metal (against the real difference in Mehl et al., arXiv:2010.07168). So a metal's formation energy can be about 0.1 eV too high for each Sn atom, as our fit to measured intermetallics also finds, with a wide scatter. That changes its energy above the hull only where elemental Sn is a competing phase."], "structure": {"cell": {"a": 10.505, "c": 6.295}, "sites": [["Ba", "2a", 0, 0, 0], ["Mg", "8f", 0.25, 0.25, 0.25], ["Sn", "8i", 0.348, 0, 0], ["Sn", "8j", 0.282, 0.5, 0]], "relaxed_in": "r²SCAN", "starting_structure": "a calculated one from the Alexandria database"}, "values": {"mean_charges_e": {"Ba": 1.21, "Mg": 1.43, "Sn": -0.87}, "charges_of_unlike_sites_e": {"Sn1": -0.74, "Sn2": -0.99}, "mean_basin_volumes_Å3": {"Ba": 29.1, "Mg": 8.3, "Sn": 35.6}}, "ground_state": {"method": "r²SCAN", "program": "our DFT code", "energy_above_hull_meV_per_atom": 170, "magnetic_order": "none"}, "run_times": {"this_property": ["Our DFT code, r²SCAN single point with Bader charges (13 atoms, 256 k-points): 48 s on 4 vCPUs (Intel Xeon)."]}}